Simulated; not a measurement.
{"formula": "Nb2Co2Pd", "space_group": "P4/mbm", "property": "optical response and colour of a metal", "method": {"name": "r²SCAN", "program": "dft", "known_error": "In our tests on 21 metals, its reflectance near 633 nm missed the measured one by 4 percentage points in the median, but by 19 to 28 in copper, TiN and AuAl₂, and in an earlier test by 38 in VN."}, "notes": ["The spectrum is that of independent particles, without local fields or spin–orbit coupling. The free electrons' damping isn't calculated, but taken as 0.1 eV. The transitions between bands are smeared by 0.1 eV, and their lifetimes, which would smooth peaks and dips, are left out.", "A reflectance is a flat surface's at normal incidence, and the colour is that of its mirror reflection in daylight. They and ε are means over polarisations. The film is free-standing and has that mean ε, and the sunlight is AM1.5G. The sphere is far smaller than the wavelength, and a value for a range is a mean over photon energy. The dip is the lowest clear local minimum from 390 to 750 nm, and its place is only rough.", "These are the figures of the magnetic order that is given, and can change much with that order. The plasma energy and colour can be far off if the moments are false.", "The lowest plasmon is taken as the first energy at which ε₁ rises through zero with an ε₂ under 2, or under 5 if that zero is sharp. The strongest peak of energy loss can lie far higher. Over 8 eV ε₁ often grazes zero, so the plasmon can be many eV wide, and another zero could have counted. Its energy hasn't been tested against measurement.", "The remaining notes are on the crystal's structure and ground state.", "r²SCAN puts the magnetic metals Cr, Fe and Co too low in energy beside many of their compounds, so one that has been made can seem unstable, most of all where that element is among its competing phases.", "r²SCAN can give a metal moments that are too large, or that the real one lacks, and can choose the wrong order."], "structure": {"cell": {"a": 6.906, "c": 2.988}, "sites": [["Nb", "4g", 0.1704, 0.6704, 0], ["Co", "4h", 0.3696, 0.8696, 0.5], ["Pd", "2b", 0, 0, 0.5]], "relaxed_in": "r²SCAN", "starting_structure": "a calculated one from the Alexandria database"}, "values": {"unscreened_plasma_energy_of_free_electrons_eV": 2.83, "least_unscreened_plasma_energy_over_polarisations_eV": 2.49, "polarisation_of_plasmon_and_onset": "along c", "lowest_plasmon_eV": 14.58, "interband_onset_eV": null, "reflectance_percent": {"450 nm": 57, "550 nm": 54, "633 nm": 55, "650 nm": 55}, "permittivity_at_633_nm": {"ε1": 9.6, "ε2": 28}, "dip_in_reflectance": {"wavelength_nm": 560, "reflectance_percent": 54}, "interband_ε2": {"0.5 eV": 59, "0.75 eV": 55, "1 eV": 43, "1.25 eV": 35, "1.5 eV": 30, "2 eV": 28, "3 eV": 29, "5 eV": 12}, "colour_CIELAB": {"L*": 79, "a*": 1, "b*": -2, "C*": 3}, "sunlight_absorbed_by_an_opaque_piece_percent": 42, "daylight_through_a_10_nm_film_percent": 16, "width_of_hyperbolic_range_eV": 0.0, "absorption_of_a_small_sphere_in_water_um2_per_um3": {"400 to 700 nm": 8.1, "700 to 1350 nm": 3.7}, "mean_interband_ε2_from_800_to_2500_nm": 44}, "ground_state": {"method": "r²SCAN", "program": "dft", "energy_above_hull_meV_per_atom": 51, "magnetic_order": "antiferromagnetic"}, "notes_on_the_results": {"notes": ["The free electrons' plasma energy is 2.83 eV (2.5 across c and 3.4 along c). The plasmon is given for light polarised along c, where the crystal conducts best. That polarisation's ε₁ first rises through zero at 0.45 eV, but with an ε₂ of 78 that is too damped to count as a plasmon. The lowest zero that is sharp, or has little loss, is the plasmon at 14.58 eV.", "For light polarised along c, the ε₂ of the transitions between bands is already over 1 at 0.3 eV, the lowest energy that is looked at, so no onset is given. A clear window, in which it stays under 1 just above the plasmon, is looked for only where the plasmon lies under 5 eV.", "At 633 nm, depending on the polarisation, it reflects 54% across c and 57% along c, a contrast of 2 points by the unrounded values.", "The absorption of a small sphere of it in water has no strong, clear peak between 0.5 and 5 eV, but rises to 41 μm² per μm³ by 5 eV. The sphere's plasmon needs ε₁ near −3.5 and a small ε₂.", "From 3.04 eV to 3.27 eV, ε₁ is negative for one polarisation and positive for another, and that is the widest of several such stretches. But to count as hyperbolic it has to be larger in size than ε₂ in both, and no such range is 0.05 eV wide. Within that stretch it comes nearest at 3.16 eV, where ε is −3.4 + 25i across c and 4.7 + 35i along c."]}, "run_times": {"this_property": ["r²SCAN single point with independent-particle optics (10 atoms, 600 k-points, 300-point k-mesh for the optics, 175 bands, k·p interpolation between the k-points, spin-polarised): 84 s on 16 vCPUs (AMD EPYC)."]}}